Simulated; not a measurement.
{"formula": "Sr3Ce2ThN6", "space_group": "C2/m", "property": "Bader charges", "method": {"name": "r²SCAN, with Bader's analysis of the density", "program": "our DFT code", "known_error": "In our tests on over 100 crystals, our DFT code's and VASP's mean charges of an element differed by 0.01 e in the median, and by about 0.3 e at most, in perchlorates, where our DFT code's match a calculation with all the electrons."}, "notes": ["A Bader charge is not an oxidation state: in a salt it's usually smaller, and in an alloy it also counts how the atoms share the space.", "Our own script averages the atoms' charges, and gives any maximum of the density on a bond between two like atoms of a non-metal or metalloid to those atoms.", "The values leave out spin–orbit coupling.", "The remaining notes are on the crystal's structure and ground state.", "The gap in r²SCAN is typically 20 to 30% too narrow, by our tests.", "With spin–orbit coupling a gap in r²SCAN is usually too narrow, so it needn't be nearer the real one than the gap without."], "values": {"mean_charges_e": {"Sr": 1.44, "Ce": 1.99, "Th": 2.34, "N": -1.77}, "mean_basin_volumes_Å3": {"Sr": 17.8, "Ce": 17.2, "Th": 19.3, "N": 17.2}}, "structure": {"cell": {"a": 6.353, "b": 11.003, "c": 6.381, "beta": 109.37}, "sites": [["Sr", "2a", 0, 0, 0], ["Sr", "4g", 0, 0.3313, 0], ["Ce", "4h", 0, 0.1664, 0.5], ["Th", "2d", 0, 0.5, 0.5], ["N", "4i", 0.2316, 0, 0.7084], ["N", "8j", 0.2383, 0.3312, 0.7084]], "relaxed_in": "r²SCAN", "starting_structure": "a calculated one from the Alexandria database"}, "ground_state": {"method": "r²SCAN", "program": "our DFT code", "energy_above_hull_meV_per_atom": 3, "magnetic_order": "none"}, "repeats": [{"of": "Bader's analysis", "report": ["The program critic2 divided VASP's r²SCAN density of our DFT code's structure among the atoms by Bader's method.", "Bader charges, in e, as each element's mean: Sr +1.43, Ce +1.97, Th +2.33 and N −1.76."]}], "run_times": {"this_property": ["Our DFT code, r²SCAN single point with Bader charges (12 atoms, 192 k-points): 1.9 min on 4 vCPUs (Intel Xeon)."]}}